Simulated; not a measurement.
{"formula": "Mg(ClO3)2·6H2O", "space_group": "P2_1/c", "property": "effective masses", "method": {"name": "r²SCAN+rVV10 without spin–orbit coupling or phonons, as the bare bands' conductivity masses, averaged over each edge's carriers at 300 K", "program": "The DFT code and BoltzTraP2 26.3.1"}, "notes": ["A carrier's mass is the harmonic mean over directions.", "The distance to the next band is the least at one k-point, among the states within 0.1 eV of the edge.", "Values are capped at 50 mₑ. A heavier mass is only rough, and the interpolation's noise can make it far too light.", "Coordinates of k are in the reciprocal axes of the conventional cell.", "The remaining notes are on the crystal's structure and ground state.", "In a crystal of molecules, the gap in r²SCAN+rVV10 was typically 35 to 45% narrower than by G₀W₀ in our tests."], "values": {"electron_mass_mₑ": 4.3, "electron_masses_by_direction_mₑ": {"at 6° from c": 2.9, "along b": 3.7, "at 6° from the normal to the bc plane": 12}, "electron_density_of_states_mass_mₑ": 5.5, "effective_density_of_conduction_states_at_300_K_per_cm3": 3.2e+20, "conduction_bottom_at": "zone-boundary point k = (0.5, 0, 0)", "distance_to_the_next_conduction_band_eV": 0.0, "hole_mass_mₑ": 10, "hole_masses_by_direction_mₑ": {"along c": 4.3, "along b": 17, "normal to the bc plane": "over 50"}, "hole_density_of_states_mass_mₑ": 12, "effective_density_of_valence_states_at_300_K_per_cm3": 1e+21, "valence_top_at": "Γ", "distance_to_the_next_valence_band_eV": 0.0}, "structure": {"cell": {"a": 6.281, "b": 6.448, "c": 13.424, "beta": 99.01}, "sites": [["Mg", "2a", 0, 0, 0], ["H", "4e", 0.0702, 0.089, 0.2031], ["H", "4e", 0.1688, 0.6483, 0.3439], ["H", "4e", 0.1758, 0.1651, 0.4214], ["H", "4e", 0.1647, 0.1114, 0.5337], ["H", "4e", 0.3484, 0.7094, 0.5854], ["H", "4e", 0.4161, 0.0266, 0.0786], ["Cl", "4e", 0.4766, 0.5527, 0.8018], ["O", "4e", 0.0412, 0.5716, 0.3553], ["O", "4e", 0.1054, 0.2023, 0.4785], ["O", "4e", 0.3, 0.3985, 0.8073], ["O", "4e", 0.313, 0.5782, 0.5508], ["O", "4e", 0.3205, 0.5417, 0.1447], ["O", "4e", 0.4301, 0.7645, 0.3631]], "relaxed_in": "r²SCAN+rVV10", "starting_structure": "a calculated one from the Materials Project"}, "ground_state": {"method": "r²SCAN+rVV10", "program": "dft", "energy_above_hull_meV_per_atom": 43, "magnetic_order": "none"}, "notes_on_the_results": {"notes": ["Holes, whose edge lies at Γ: 4.32 mₑ along c, 16.7 along b and 110 normal to the bc plane, with a harmonic mean of 9.99. Their density-of-states mass, with all bands and valleys, is 12.0 mₑ. At the edge's own wavevector, the next band lies 0.20 eV lower. Among the states within 0.1 eV of the edge, that vertical distance falls to zero."], "on_the_method": {"known_error": "We have no test on crystals of molecules or on bands as narrow as its electrons' and holes', whose masses depend strongly on the functional, and whose real carriers often hop as small polarons."}}, "run_times": {"this_property": ["r²SCAN+rVV10 single point with band energies, 7 runs (54 atoms, 24 k-points): from 5 s (bands at 2 k-points) to 1.7 min (bands at 320 k-points) on 16 vCPUs, summing to 4.0 min.", "BoltzTraP2, band interpolation and Boltzmann transport (54 atoms, 16 bands, 429 irreducible k-points): 17 s on 4 vCPUs (AMD EPYC).", "Together these used 65 vCPU-minutes."]}}